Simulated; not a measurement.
{"formula": "Nd2CuO4", "space_group": "I4/mmm", "property": "the band gap in the modified Becke–Johnson potential, a semilocal stand-in for a hybrid", "method": {"name": "the mBJ potential, starting from the crystal as relaxed in r²SCAN+U (U = 3 eV on Cu)", "program": "VASP 6.6.1", "run_in": "mBJ", "in_general": "Tran and Blaha's potential (2009) is made for gaps. It is self-consistent on the ground state's structure and magnetic order, without spin–orbit coupling. In our tests against measured gaps, it erred by 0.2 eV without bias for 29 common s–p semiconductors, where r²SCAN was 0.55 too low. mBJ averaged 0.7 too low for wide-gap insulators, 0.4 for empty d shells and 1.3 for copper(I). Open d shells can be far off. VASP gives the potential and its levels, and our own scripts find the band edges.", "caveats": ["The authors of mBJ fitted its two parameters to the measured band gaps of 23 solids, and this crystal may have been among them.", "Our PAW files hold the 4f electrons of Nd in the core, as those of a trivalent ion, so its 4f moments and levels are left out unless a method treats that shell by name."]}, "structure": {"cell": {"a": 3.957, "c": 12.247}, "sites": [["Nd", "4e", 0, 0, 0.351], ["Cu", "2a", 0, 0, 0], ["O", "4c", 0, 0.5, 0], ["O", "4d", 0, 0.5, 0.25]], "relaxed_in": "r²SCAN+U (U = 3 eV on Cu)", "starting_structure": "a measured one from the Crystallography Open Database"}, "values": {"band_gap_in_mBJ_in_eV": 2.22, "excess_of_the_least_direct_gap_over_the_band_gap_in_mBJ_in_eV": 0.52}, "notes_on_the_results": {"notes": ["Band gap in mBJ, by VASP, on the structure and in the magnetic order that r²SCAN+U gave: 2.22 eV, indirect. The least direct gap is 2.74 eV. That is in the zone of the magnetic cell, which is twice as large as the crystal's primitive cell and folds its bands. It has no U, but was started by a run in r²SCAN with one, in the ground state's filling of the d orbitals, and kept that filling.", "The potential's strength c, which follows from the cell's mean of |∇ρ|/ρ, is 1.38. Becke and Johnson's own potential has c = 1.", "Band gap in r²SCAN+U itself, by our DFT code in the ground state: 0.85 eV, indirect.", "Moments within atomic spheres in mBJ: Cu 0.72 μB (r²SCAN+U has 0.56)."]}, "run_times": {"this_calculation": ["VASP, mBJ ground state and band-edge search, including its r²SCAN+U start (14 atoms, 120 k-points, spin-polarised): 11 min on 16 vCPUs (AMD EPYC)."]}}